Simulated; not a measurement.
{"formula": "Y4Te3Se", "space_group": "Cmmm", "property": "electric field gradients and quadrupole couplings", "method": {"name": "r²SCAN+rVV10", "program": "dft", "known_error": "In our tests on 74 crystals, 83 quadrupole couplings of various elements lay typically 10% from the measured ones, and within 25% four times in five, though small ones can be far off."}, "notes": ["The gradients are for atoms at rest. Vzz is the tensor's principal value of largest size. A site's number counts its element's sites in the structure's order.", "Spin–orbit coupling is left out, which can move the gradients at and beside Te. In our tests it moved some heavy elements' by next to nothing, and Bi's in Bi₂Se₃ by over half."], "caution": "Some of these results are doubtful; see the notes after them.", "structure": {"cell": {"a": 8.592, "b": 12.114, "c": 4.261}, "sites": [["Y", "4g", 0.2212, 0, 0], ["Y", "4j", 0, 0.2325, 0.5], ["Te", "2c", 0.5, 0, 0.5], ["Te", "4e", 0.25, 0.25, 0], ["Se", "2d", 0, 0, 0.5]], "relaxed_in": "r²SCAN+rVV10", "starting_structure": "a calculated one from the Alexandria database"}, "values": {"sites": {"Y1": {"Vzz_1e21_V_per_m2": -0.92, "asymmetry": 0.53}, "Y2": {"Vzz_1e21_V_per_m2": -0.68, "asymmetry": 0.67}, "Te1": {"Vzz_1e21_V_per_m2": -3.41, "asymmetry": 0.86}, "Te2": {"Vzz_1e21_V_per_m2": -2.89, "asymmetry": 0.82}, "Se": {"Vzz_1e21_V_per_m2": 0.93, "asymmetry": 0.99}}}, "ground_state": {"method": "r²SCAN+rVV10", "program": "dft", "energy_above_hull_meV_per_atom": 45, "magnetic_order": "none"}, "notes_on_the_results": {"notes": ["By Löwdin's projections, Se's p orbital along the axis of Vzz holds 1.52 electrons, and the two across it 1.54 each on average. These counts move charge from anions to cations, so they compare only between sites with like neighbours, and to about 0.03 electron. In our tests an imbalance of under 0.2 electron followed the gradient poorly.", "At Y1, Y2, Te1 and Te2, a coarser mesh of k-points may change the gradient by up to a quarter, or by 0.04 × 10²¹ V/m² where it is small.", "Where the asymmetry is near 1, Vzz's sign and axis say little."]}, "run_times": {"this_property": ["r²SCAN+rVV10 single point with electric field gradients, 2 runs (8 atoms): 12 s (864 k-points) and 25 s (1,920 k-points) on 16 vCPUs (AMD EPYC).", "r²SCAN+rVV10 single point (8 atoms, 384 k-points): 39 s on 4 vCPUs (AMD EPYC).", "Together these used 12 vCPU-minutes."]}}